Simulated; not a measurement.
{"formula": "AgInGeTe4", "space_group": "I-4", "property": "point defect", "of": {"defect": "Te vacancy"}, "method": {"name": "r²SCAN+rVV10 supercell at one k-point, searched from several starting structures in PBEsol, corrected for its size, and set against HSE06's band edges", "program": "VASP 6.6.1, with our DFT code for the band edges and the permittivity, and pydefect 0.10.1 for the correction", "known_error": "Seven anion vacancies' levels were 0.6 eV from measured ones on average; formation energies were 0.5 eV off for Schottky and Frenkel pairs, nearly all in halides, and a like calculation of neutral oxygen vacancies was 0.8 eV off."}, "notes": ["Charges from +2 to −2 were calculated, in a supercell of 56 atoms whose images lie 12.3 Å apart. There, at one mean-value k-point, away from Γ, VASP relaxed 14 defect structures with PBEsol, and then, with r²SCAN+rVV10, the best at each charge that the defect held. A relaxation stops, often at its first step in the second functional, once it is predicted to gain under 4 meV more in the first or 8 meV in the second, and that gain is counted. One that runs out of steps may have up to 50 meV left. The size correction (after Kumagai and Oba) uses a static permittivity of 13.3 to 14.3 by axis.", "The remaining notes are on the crystal's structure and ground state.", "r²SCAN+rVV10 puts Cu's and Ag's filled d levels too high, so such a compound's gap is typically 0.6 to 1.1 eV too narrow, and can close.", "With spin–orbit coupling a gap in r²SCAN+rVV10 is usually too narrow, so it needn't be nearer the real one than the gap without."], "caution": "Some of these results are doubtful; see the notes after them.", "values": {"host_band_gap_eV": 1.35, "stable_charges": [2, 0, -1, -2], "transition_levels": [{"charges": "+2/0", "above_valence_band_eV": 0.08, "below_conduction_band_eV": 1.27}, {"charges": "0/-1", "above_valence_band_eV": 0.79, "below_conduction_band_eV": 0.55}, {"charges": "-1/-2", "above_valence_band_eV": 0.9, "below_conduction_band_eV": 0.44}], "formation_energy_with_fermi_level_at_valence_band_top_eV": {"+2": 1.42, "+1": 1.88, "0": 1.57, "-1": 2.36, "-2": 3.26}, "formation_energy_with_fermi_level_in_mid_gap_eV": 1.57, "growth_for_these_energies": {"favours_the_defect": "most", "chemical_potentials_from_elements_at_0_K_eV": {"Te": -0.09}, "in_equilibrium_with": ["solid AgInTe₂ from the Materials Project", "solid GeTe from Alexandria"]}, "opposite_growth": {"chemical_potentials_from_elements_at_0_K_eV": {"Te": 0.0}, "in_equilibrium_with": ["elemental Te"], "adds_to_formation_energy_eV": 0.09}, "unpaired_electrons": {"+2": 0, "0": 0, "-1": 1, "-2": 0}, "capture_of_a_carrier": {"charge_before": -1, "captures": "hole", "zero_phonon_line_eV": 0.79, "relaxation_energy_eV": 0.18, "mean_phonon_energy_meV": 12, "huang_rhys_factor": 15.2, "classical_barrier_to_nonradiative_capture_eV": 0.51, "emission_peak_if_radiative_eV": 0.61, "emission_width_at_300_K_eV": 0.23}}, "structure": {"cell": {"a": 6.145, "c": 11.901}, "sites": [["Ag", "2a", 0, 0, 0], ["In", "2c", 0, 0.5, 0.25], ["Ge", "2b", 0, 0, 0.5], ["Te", "8g", 0.2054, 0.2677, 0.6329]], "relaxed_in": "r²SCAN+rVV10", "starting_structure": "a guess, made by putting other elements into another crystal's structure, and relaxing or resizing it with learned potentials"}, "ground_state": {"method": "r²SCAN+rVV10", "program": "our DFT code", "energy_above_hull_meV_per_atom": 0, "magnetic_order": "none"}, "notes_on_the_results": {"notes": ["Aligned by the mean electrostatic potential, HSE06's valence-band top lies 0.22 eV below r²SCAN+rVV10's, and its conduction-band bottom 0.20 eV above r²SCAN+rVV10's, whose gap is 0.93 eV with the supercell's settings. These values leave out spin–orbit coupling, which narrows the ground state's gap by 0.24 eV. Unless it is said below, a deep level stays put while those edges move, so its depth changes by that edge's shift.", "The level (+2/0) takes more than one electron at once (negative U), and there the charge +1 lies 0.39 eV higher.", "At a charge of +2, one In atom nearby moves 1.2 Å away from the site, and then has 3 Te at 2.73 to 2.77 Å and 1 Ag at 2.99 Å. At a charge of 0, its nearest Ge (at first 2.61 Å away) moves about 0.5 Å inwards, its nearest Ag (at first 2.80 Å away) moves about 0.6 Å outwards, and its nearest In (at first 2.82 Å away) moves about 0.45 Å inwards. At a charge of −1, with one unpaired electron and 59% of the atoms' spin on one In, two Te and one Ge, its nearest Ge (at first 2.61 Å away) moves about 0.55 Å inwards, its nearest Ag (at first 2.80 Å away) moves about 0.5 Å outwards, and its nearest In (at first 2.82 Å away) moves about 0.6 Å inwards. At a charge of −2, its nearest Ge (at first 2.61 Å away) moves about 0.5 Å inwards, its nearest Ag (at first 2.80 Å away) moves about 0.4 Å inwards, and its nearest In (at first 2.82 Å away) moves about 0.75 Å inwards.", "At a charge of −1 the defect can capture a hole from the valence-band top, which frees 0.79 eV. The atoms then move, by 6.7 amu^½ Å in mass-weighted distance, and give 0.18 eV to phonons, so the emission peaks at 0.61 eV. Of that relaxation, 0.02 eV is the correction for the cell's size, mostly for the ions' polarisation beyond it. The motion and its forces are only those within the cell. By the forces that set off that motion, the phonons' mean energy is 12 meV, and so the Huang–Rhys factor is 15. That makes the band 0.11 eV wide at half its height in the cold, and 0.23 eV at 300 K. The two states' parabolas cross 0.51 eV up, which is the classical barrier to capture without light. Any error in HSE06's gap passes into these energies. Stiff modes rule the phonons' mean energy, so the Huang–Rhys factor is a lower bound. In our tests in GaN, this method's emission peaks were 0.15 to 0.9 eV too low.", "That near the valence-band top, and at so high a charge, (+2/0) may not lie in the gap at all, given the error of the correction for the cell's size.", "The level (+2/0) lies inside r²SCAN's own valence band, and would leave the gap if it moved with that edge to HSE06's. The charge −1 is stable by only 0.05 eV, which is within this method's error, so it may not be stable at all. Only the nearest neighbours are listed, so longer bonds may be left out."]}, "run_times": {"this_property": ["Our DFT code, r²SCAN single point, 2 runs (7 atoms): 10 s (4×4×4 k-mesh) and 28 s (200 k-points) on 4 vCPUs (AMD EPYC).", "Our DFT code, r²SCAN single point with band energies, 2 runs (7 atoms, 5×5×5 k-mesh): 14 s (bands at 6 k-points) and 27 s (bands at 87 k-points) on 4 vCPUs (AMD EPYC).", "Our DFT code, HSE06 single point with band energies (7 atoms, 75 k-points, bands at 2 k-points): 72 s on 16 vCPUs (AMD EPYC).", "Our DFT code, HSE06 single point (7 atoms, 75 k-points): 80 s on 16 vCPUs (AMD EPYC).", "Our DFT code, r²SCAN single point with band energies (7 atoms, 75 k-points, bands at 4 k-points): 8 s on 4 vCPUs (AMD EPYC).", "Our DFT code, r²SCAN DFPT Γ-point phonons, permittivity and Born charges with their ground state (7 atoms, 5×5×5 k-mesh, 7×7×7 k-mesh for the density and further k-points of its own for the field's response): 2.8 min on 16 vCPUs (AMD EPYC).", "pydefect, finite-size charge corrections, 15 runs: 2 to 3 s each on 4 vCPUs (AMD EPYC), summing to 34 s.", "Its runs, timed or not, include those on the perfect crystal, and any on an element, but not those behind its hull of competing phases."]}}